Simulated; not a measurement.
{"formula": "Ni7AlSi2", "space_group": "I4/mmm", "property": "plasma frequency and Fermi velocity", "method": {"name": "r²SCAN", "program": "The DFT code and BoltzTraP2 26.3.1", "known_error": "In our tests on 28 metals, its plasma frequencies missed the measured ones by 13% in the median and were mostly too high, most of all in the magnets Fe and FeSn, at 1.7 and 2.6 times the measured."}, "notes": ["BoltzTraP2 interpolated the bands from 456 irreducible k-points. The sums over the Fermi surface are at 300 K, without spin–orbit coupling. The plasma frequency is Drude's, unscreened. All electrons are taken to have one mean free path λ, which isn't calculated. Correlations that make electrons heavier are left out."], "structure": {"cell": {"a": 3.656, "c": 17.44}, "sites": [["Ni", "2a", 0, 0, 0], ["Ni", "4d", 0, 0.5, 0.25], ["Ni", "8g", 0, 0.5, 0.0972], ["Al", "2b", 0, 0, 0.5], ["Si", "4e", 0, 0, 0.1716]], "relaxed_in": "r²SCAN", "starting_structure": "a calculated one from the Alexandria database"}, "values": {"plasma_frequency_eV": 3.56, "rms_fermi_velocity_1e5_m_per_s": 3.99, "resistivity_times_mean_free_path_1e-16_ohm_m2": 16.6, "lowest_plasma_frequency_eV": 3.35, "highest_plasma_frequency_eV": 3.95, "resistivity_times_mean_free_path_along_best_axis_1e-16_ohm_m2": 12.7, "resistivity_times_mean_free_path_along_worst_axis_1e-16_ohm_m2": 19.6}, "ground_state": {"method": "r²SCAN", "program": "dft", "energy_above_hull_meV_per_atom": 85, "magnetic_order": "none"}, "notes_on_the_results": {"notes": ["The plasma frequency is 3.35 eV in the ab plane and 3.95 along c, with a root mean square of 3.56. On their own k-mesh, these sums have 0.36 states per eV and atom at the Fermi level.", "The resistivity times λ is 19.6 × 10⁻¹⁶ Ω m² in the ab plane and 12.7 along c, with a harmonic mean of 16.6."]}, "run_times": {"this_property": ["r²SCAN single point with band energies (10 atoms, 512 k-points, bands at 72 k-points): 20 s on 4 vCPUs (AMD EPYC).", "r²SCAN single point with band energies, 4 runs (10 atoms, 512 k-points): from 8 s (bands at 180 k-points) to 16 s (bands at 456 k-points) on 16 vCPUs (AMD EPYC), summing to 49 s.", "BoltzTraP2, band interpolation and Boltzmann transport, 3 runs (10 atoms, 9 bands): from 7 s (72 irreducible k-points) to 8 s (180 irreducible k-points) on 4 vCPUs (AMD EPYC), summing to 22 s.", "Together these used 16 vCPU-minutes."]}}